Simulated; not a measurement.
{"formula": "MgZn4S5", "space_group": "P3m1", "property": "electronic permittivity and Born charges", "method": {"name": "HSE06 perturbation theory, with the ions held, on the structure from r²SCAN", "program": "dft", "known_error": "In our tests of HSE06 on 19 crystals without moments, the electronic permittivity was typically 2% from the measured one, and at worst 35% too low."}, "notes": ["The indices and the reflectance, at normal incidence, hold well below the gap and above the vibrations, and the polarisability is by Clausius and Mossotti's relation. A single permittivity is a mean over directions, and the single index and the reflectance follow from the mean electronic permittivity. The principal indices are listed lowest first, and the birefringence is their spread.", "Tensors have x along a and y in the plane of a and b, and a Born tensor is that of the atom at its site's listed position, with a row for each direction of the field. An element's sites are numbered in the structure's order.", "The structure's stability wasn't tested in HSE06.", "The remaining notes are on the crystal's structure and ground state.", "The gap in r²SCAN is typically 20 to 30% too narrow, by our tests."], "structure": {"cell": {"a": 3.844, "c": 31.549}, "sites": [["Mg", "1a", 0, 0, 0], ["Mg", "1a", 0, 0, 0.2048], ["Zn", "1a", 0, 0, 0.4055], ["Zn", "1a", 0, 0, 0.6023], ["Zn", "1a", 0, 0, 0.7991], ["Zn", "1b", "1/3", "2/3", 0.1022], ["Zn", "1b", "1/3", "2/3", 0.3071], ["Zn", "1b", "1/3", "2/3", 0.5039], ["Zn", "1b", "1/3", "2/3", 0.7007], ["Zn", "1b", "1/3", "2/3", 0.8974], ["S", "1a", 0, 0, 0.1269], ["S", "1a", 0, 0, 0.3313], ["S", "1a", 0, 0, 0.5281], ["S", "1a", 0, 0, 0.725], ["S", "1a", 0, 0, 0.9221], ["S", "1b", "1/3", "2/3", 0.0283], ["S", "1b", "1/3", "2/3", 0.2331], ["S", "1b", "1/3", "2/3", 0.4297], ["S", "1b", "1/3", "2/3", 0.6266], ["S", "1b", "1/3", "2/3", 0.8233]], "relaxed_in": "r²SCAN", "starting_structure": "a calculated one from the Alexandria database"}, "values": {"electronic_permittivity": 4.81, "refractive_index": 2.19, "principal_refractive_indices": [2.192, 2.192, 2.196], "birefringence": 0.004, "reflectance_below_the_gap": 0.14, "electronic_polarisability_Å3_per_formula_unit": 27.0, "electronic_permittivity_tensor": [[4.8, 0, 0], [0, 4.8, 0], [0, 0, 4.82]], "born_charges_e": [{"site": "Mg1", "mean": 1.99, "tensor": [[1.81, 0, 0], [0, 1.81, 0], [0, 0, 2.33]]}, {"site": "Mg2", "mean": 1.99, "tensor": [[1.81, 0, 0], [0, 1.81, 0], [0, 0, 2.33]]}, {"site": "Zn1", "mean": 1.97, "tensor": [[1.99, 0, 0], [0, 1.99, 0], [0, 0, 1.93]]}, {"site": "Zn2", "mean": 1.97, "tensor": [[1.99, 0, 0], [0, 1.99, 0], [0, 0, 1.93]]}, {"site": "Zn3", "mean": 1.97, "tensor": [[1.99, 0, 0], [0, 1.99, 0], [0, 0, 1.93]]}, {"site": "Zn4", "mean": 2.04}, {"site": "Zn5", "mean": 2.0, "tensor": [[2.01, 0, 0], [0, 2.01, 0], [0, 0, 1.99]]}, {"site": "Zn6", "mean": 1.97, "tensor": [[1.99, 0, 0], [0, 1.99, 0], [0, 0, 1.93]]}, {"site": "Zn7", "mean": 1.97, "tensor": [[1.99, 0, 0], [0, 1.99, 0], [0, 0, 1.93]]}, {"site": "Zn8", "mean": 2.0, "tensor": [[2.02, 0, 0], [0, 2.02, 0], [0, 0, 1.98]]}, {"site": "S1", "mean": -2.08, "tensor": [[-2.1, 0, 0], [0, -2.1, 0], [0, 0, -2.05]]}, {"site": "S2", "mean": -1.98, "tensor": [[-2.0, 0, 0], [0, -2.0, 0], [0, 0, -1.94]]}, {"site": "S3", "mean": -1.97, "tensor": [[-1.99, 0, 0], [0, -1.99, 0], [0, 0, -1.93]]}, {"site": "S4", "mean": -1.97, "tensor": [[-1.99, 0, 0], [0, -1.99, 0], [0, 0, -1.93]]}, {"site": "S5", "mean": -2.08, "tensor": [[-2.09, 0, 0], [0, -2.09, 0], [0, 0, -2.04]]}, {"site": "S6", "mean": -1.94, "tensor": [[-1.75, 0, 0], [0, -1.75, 0], [0, 0, -2.31]]}, {"site": "S7", "mean": -1.94, "tensor": [[-1.75, 0, 0], [0, -1.75, 0], [0, 0, -2.31]]}, {"site": "S8", "mean": -1.97, "tensor": [[-1.99, 0, 0], [0, -1.99, 0], [0, 0, -1.93]]}, {"site": "S9", "mean": -1.97, "tensor": [[-1.99, 0, 0], [0, -1.99, 0], [0, 0, -1.93]]}, {"site": "S10", "mean": -1.97, "tensor": [[-1.99, 0, 0], [0, -1.99, 0], [0, 0, -1.93]]}]}, "ground_state": {"method": "r²SCAN", "program": "dft", "energy_above_hull_meV_per_atom": 18, "magnetic_order": "none"}, "run_times": {"this_property": ["HSE06 single point (20 atoms, 25 k-points): 25 s on 16 vCPUs (AMD EPYC).", "HSE06 DFPT permittivity and Born charges with their ground state (20 atoms, 25 k-points, further k-points of its own for the field's response): 2.4 min on 32 vCPUs (AMD EPYC).", "Together these used 83 vCPU-minutes."]}}